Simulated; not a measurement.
{"formula": "Sr5AgAu2", "space_group": "I4/mcm", "property": "Bader charges", "method": {"name": "r²SCAN, with Bader's analysis of an all-electron density by linearised augmented plane waves (LAPW), on the structure that was relaxed by PAW", "program": "The DFT code, after a first analysis in the DFT code", "known_error": "LAPW is used since a first analysis by PAW showed a very flat density between the atoms. There a small change of the density can create, remove or multiply the electrons outside the atoms, and the DFT code warns that even a small error or strain can change an atom's charge by over 1 e. We give no figure for LAPW's own error, and these values are for one functional, one volume and one k-mesh, and for its default basis. A larger basis can still change or remove a faint maximum."}, "notes": ["A Bader charge is not an oxidation state: in a salt it's usually smaller, and in an alloy it also counts how the atoms share the space.", "Our own script averages the atoms' charges, and gives any maximum of the density on a bond between two like atoms of a non-metal or metalloid to those atoms.", "Electrons between the atoms, as in an electride, count as an atom's unless the density has a maximum there.", "The values leave out spin–orbit coupling."], "values": {"mean_charges_e": {"Sr": 1.18, "Ag": -2.14, "Au": -1.8}, "mean_basin_volumes_Å3": {"Sr": 25.3, "Ag": 58.7, "Au": 43.0}, "electrons_outside_the_atoms_per_formula_unit": 0.15}, "structure": {"cell": {"a": 8.361, "c": 15.738}, "sites": [["Sr", "4c", 0, 0, 0], ["Sr", "16l", 0.1688, 0.6688, 0.1402], ["Ag", "4a", 0, 0, 0.25], ["Au", "8h", 0.3743, 0.8743, 0]], "relaxed_in": "r²SCAN", "starting_structure": "a calculated one from the Alexandria database"}, "ground_state": {"method": "r²SCAN", "program": "dft", "energy_above_hull_meV_per_atom": 3, "magnetic_order": "none"}, "notes_on_the_results": {"notes": ["The density has maxima away from the nuclei, whose 0.15 electrons per formula unit belong to no atom.", "Those maxima are faint: on the way to a nearby nucleus the density falls by at most 0.97%. The charges of a formula unit's atoms add up to the electrons outside the atoms, and so depend on them too.", "No other run in this record confirms LAPW's figures."]}, "run_times": {"this_property": ["r²SCAN single point with Bader charges (16 atoms, 200 k-points): 17 s on 16 vCPUs (AMD EPYC).", "r²SCAN all-electron LAPW single point with Bader charges (16 atoms, 200 k-points): 10 min on 4 vCPUs (Intel Xeon).", "Together these used 45 vCPU-minutes."]}}